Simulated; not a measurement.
{"fragment": "CH3C(CH3)N", "formula": "C3H6N", "face": "θ-CuAl₂(101)", "about": "Part of a network of reactions for the thermal atomic layer deposition of CuAl2 on itself. The slab was cut from the crystal at rev-vdW-DF2's lattice (a = 6.044, c = 4.870 Å), and is 6.3 Å thick, with its lowest 42% of atoms held and Al and Cu outermost. In rev-vdW-DF2 its surface energy is 20% above that of the lowest face that was tried, (001), at chemical potentials midway between those of the film's equilibria with its two neighbouring solids. In rev-vdW-DF2's tests of this slab with Cl, CO and an adatom, a finer k-mesh than the energies' moved an energy of adsorption by up to 0.03 eV (2.5%), a wider cell (where the site was the same) by 0.01 eV (1.1%), and more held layers by 0.11 eV (10.4%), where the percentages are of those energies' mean size. By rev-vdW-DF2's static energies this ending would take up more Al even at the film's Al-poor limit, so a lone fragment here binds to a face that would probably be partly covered. The film is taken to be this form of the crystal, though it may grow in another, or be amorphous.", "method": "Plane-wave PAW DFT. rev-vdW-DF2 made the structures and vibrations, from starts that learned potentials proposed, and r²SCAN+rVV10, optB88-vdW and RPBE are single points on those structures. optB88-vdW is close kin to rev-vdW-DF2, so their agreement shows little, and RPBE has no dispersion, so it binds large fragments too weakly. A star marks what is adsorbed. Each fragment is alone in its cell on a clean face, where a film that grows is crowded and rough. Energies are electronic, with no zero-point energy unless they say so. The slab is Al48Cu24, with its lowest 30 atoms held, in a cell of 1.41 nm² by 22.5 Å, with a dipole correction. Its k-mesh is 2×2 shifted for structures and 3×3 shifted for energies, which are extrapolated from a Gaussian smearing of 0.2 eV. Each energy had a search for lower electronic states. rev-vdW-DF2's also tested for a magnet, and the other methods have spin only where it found one. Free molecules and solids were relaxed in rev-vdW-DF2 too, in cells and meshes of their own, and each method has one cutoff for them and the slab. Atoms count as bonded within 1.22 times the sum of their covalent radii plus 0.1 Å, and hollows of different stacking aren't told apart. Wavenumbers are with the slab held still, so by the reduced mass the stretch of a bond to one of its atoms is too low, by up to about half where that atom is much the lighter.", "search": "The learned potential PET-MAD relaxed 112 starts, which were made by docking it at random sites. It then tried 64 changes to the lowest. Another learned potential relaxed 144 more starts. DFT relaxed 5 of the proposed structures.", "known_errors": ["Against 9 binding energies of H, O and small molecules on Ru, Rh and Ir, derived from measurements, the mean absolute error was 0.33 eV (29% of the mean size) in rev-vdW-DF2, 0.49 (43%) in r²SCAN+rVV10, 0.33 (29%) in optB88-vdW and 0.29 (25%) in RPBE. In rev-vdW-DF2, all of them were too strong. RPBE's error is mostly that of NH₃ and two alkanes, which it binds too weakly or not at all. In rev-vdW-DF2, 7 differences between them of over 0.2 eV (0.61 on average) were 25% off, and 100% had the right sign. So rev-vdW-DF2 missed our pass mark (0.2 eV and 25%, with differences under 50% off and 85% right in sign). Trends between faces are barely tested. No measured case had a halogen, a precursor or a large ligand, or was on Mo or a compound.", "A random 75 early fragments were searched again, about three times as hard and from another seed. In rev-vdW-DF2 that found a state over 0.1 eV lower (3% of a mean formation energy) in 6 of them, by at most 0.8 eV. The larger ones among them had had about 50 to 65 starts on PET-MAD, where later ones have 112."], "formation_energy_eV": {"reaction": "3 CH4(g) + NH3(g) → CH3C(CH3)N* + 4.5 H2(g)", "rev-vdW-DF2": 1.87, "r²SCAN+rVV10": 2.08, "optB88-vdW": 1.74, "RPBE": 2.89, "range": "1.15 eV, 54% of their mean size (0.34 eV without RPBE)", "signs": "agree"}, "in_rev-vdW-DF2": {"bonded": "N to 1 Al and 1 Cu", "bonds_to_the_slab_Å": {"N10–Al(s)": [1.86], "N10–Cu(s)": [2.01]}, "own_bonds_Å": {"C1–C5": 1.5, "C5–C6": 1.5, "C5–N10": 1.29}, "bader_charge_e": -0.73, "bader_charges_e": {"C1": 0.0, "C5": 0.69, "C6": 0.0, "N10": -1.55}, "work_function_eV": {"clean": 4.6, "with_it": 3.98}, "d_band_centre_of_the_bonded_atoms_when_clean_eV": -3.3, "largest_move_of_a_slab_atom_Å": 0.24, "wavenumbers_cm-1": "42 68 83 110 129 197 225 280 438 474 631 828 882 919 1057 1065 1211 1341 1347 1406 1411 1419 1430 1612 2922 2926 2983 2991 3018 3034", "poses_and_their_eV_above_it_on_the_structures_mesh": [["N to 1 Al and 1 Cu", 0.0], ["N to 2 Al", 0.04], ["N to 2 Al", 0.25]], "structure_Å": "C1 0.00 0.00 3.17; H2 -0.06 -0.99 2.70; H3 -0.29 -0.06 4.22; H4 1.06 0.32 3.14; C5 -0.83 1.00 2.41; C6 -1.21 2.24 3.17; H7 -0.30 2.77 3.49; H8 -1.82 2.92 2.56; H9 -1.77 1.98 4.09; N10 -1.16 0.82 1.18; Cu(s) -0.59 -0.53 -0.19; Al(s) -2.03 1.84 -0.11"}, "run_times": ["a search for a fragment's poses with the learned potential PET-MAD (82 atoms): 804 s on 16 vCPUs (Intel Xeon).", "relaxations with a learned potential, and not DFT (82 atoms): 37 s on one shared H100.", "rev-vdW-DF2 relaxation of a slab, 6 runs (72 to 82 atoms): 53 to 626 s each on 16 vCPUs (AMD EPYC, Intel Xeon).", "rev-vdW-DF2 single point on a slab, with a search for lower electronic states, 4 runs (72 to 82 atoms): 18 to 642 s each on 16 vCPUs (AMD EPYC, Intel Xeon).", "r²SCAN+rVV10 single point on a slab, with a search for lower electronic states, 2 runs (72 to 82 atoms): 152 to 338 s each on 16 vCPUs (Intel Xeon).", "optB88-vdW single point on a slab, with a search for lower electronic states, 2 runs (72 to 82 atoms): 28 to 76 s each on 16 vCPUs (AMD EPYC, Intel Xeon).", "RPBE single point on a slab, with a search for lower electronic states, 2 runs (72 to 82 atoms): 21 to 54 s each on 16 vCPUs (AMD EPYC, Intel Xeon).", "rev-vdW-DF2 force constants of an adsorbate by finite differences in the DFT code, 2 runs (82 atoms): 384 to 868 s each on 16 vCPUs (Intel Xeon)."]}